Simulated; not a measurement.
{"formula": "MgTi8O16", "space_group": "P1", "property": "Bader charges", "method": {"name": "r²SCAN+U (U = 1.4 eV on Ti), with Bader's analysis of the density", "program": "our DFT code", "known_error": "In our tests on over 100 crystals, our DFT code's and VASP's mean charges of an element differed by 0.01 e in the median, and by about 0.3 e at most, in perchlorates, where our DFT code's match a calculation with all the electrons."}, "notes": ["Sites are numbered by element in the order of the structure's list, and are given only where an element's atoms differ by 0.05 e or more.", "A Bader charge is not an oxidation state: in a salt it's usually smaller, and in an alloy it also counts how the atoms share the space.", "Our own script averages the atoms' charges, and gives any maximum of the density on a bond between two like atoms of a non-metal or metalloid to those atoms.", "The remaining notes are on the crystal's structure and ground state.", "r²SCAN+U can choose the wrong magnetic order, or give one to a crystal that really has none.", "A U can give moments to a compound with one d electron that really has none, as it does the metal SrVO₃, and VO₂, whose ions really pair."], "caution": "The crystal's structure or ground state is in some doubt; see the notes after the results.", "values": {"mean_charges_e": {"Mg": 1.74, "Ti": 2.31, "O": -1.27}, "charges_of_unlike_sites_e": {"Ti1": 2.37, "Ti2": 2.39, "Ti3": 2.4, "Ti4": 2.17, "Ti5": 2.13, "Ti6": 2.41, "Ti7": 2.37, "Ti8": 2.26, "O1": -1.35, "O2": -1.37, "O3": -1.2, "O4": -1.22, "O5": -1.36, "O6": -1.18, "O7": -1.23, "O8": -1.23, "O9": -1.24, "O10": -1.29, "O11": -1.2, "O12": -1.34, "O13": -1.35, "O14": -1.19, "O15": -1.22, "O16": -1.25}, "mean_basin_volumes_Å3": {"Mg": 4.3, "Ti": 7.2, "O": 13.0}}, "structure": {"cell": {"a": 5.18, "b": 5.609, "c": 9.327, "alpha": 88, "beta": 88.44, "gamma": 88.86}, "sites": [["Mg", "1a", 0.0053, 0.0032, -0.003], ["Ti", "1a", 0.1546, 0.695, 0.7562], ["Ti", "1a", 0.1611, 0.2163, 0.536], ["Ti", "1a", 0.398, 0.7384, 0.2684], ["Ti", "1a", 0.4486, 0.2617, 0.0321], ["Ti", "1a", 0.6375, 0.0108, 0.7685], ["Ti", "1a", 0.6467, 0.5223, 0.5282], ["Ti", "1a", 0.8928, 0.0298, 0.2945], ["Ti", "1a", 0.907, 0.5045, 0.0349], ["O", "1a", 0.0818, 0.7636, 0.1624], ["O", "1a", 0.0813, 0.2434, 0.138], ["O", "1a", 0.2189, 0.9871, 0.3895], ["O", "1a", 0.2422, 0.4882, 0.9108], ["O", "1a", 0.3419, 0.9946, 0.895], ["O", "1a", 0.3486, 0.4935, 0.4079], ["O", "1a", 0.4783, 0.2472, 0.6262], ["O", "1a", 0.4831, 0.7322, 0.6649], ["O", "1a", 0.5822, 0.5392, 0.1369], ["O", "1a", 0.5996, 0.0233, 0.1682], ["O", "1a", 0.7159, 0.7797, 0.3932], ["O", "1a", 0.7649, 0.2592, 0.914], ["O", "1a", 0.8534, 0.7585, 0.8888], ["O", "1a", 0.8461, 0.2798, 0.416], ["O", "1a", 0.9845, 0.5012, 0.6321], ["O", "1a", 0.9983, 0.0012, 0.665]], "relaxed_in": "r²SCAN+U (U = 1.4 eV on Ti)", "starting_structure": "a calculated one from the Materials Project"}, "ground_state": {"method": "r²SCAN+U", "program": "our DFT code", "energy_above_hull_meV_per_atom": 56, "magnetic_order": "ferromagnetic", "kind_of_order_is_decided_in_this_method": false}, "notes_on_the_results": {"notes": ["The remaining notes are on the crystal's structure and ground state.", "The magnetic order is undecided, since the lowest states are too close to rank with confidence."]}, "run_times": {"this_property": ["Our DFT code, r²SCAN+U single point with Bader charges (25 atoms, 147 k-points, spin-polarised): 2.1 min on 16 vCPUs (AMD EPYC)."]}}